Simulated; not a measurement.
{"formula": "C22H19NOSe", "space_group": "P1", "property": "band gap under pressure", "method": {"name": "r²SCAN+rVV10, from cells of slightly less and more volume with the shape and atoms relaxed, at 0 K", "program": "dft", "known_error": "In our tests of r²SCAN on nine mostly stiff crystals without moments, the gap's dE/d ln V was on average 1.0 eV from the measured one and its dE/dP 7 meV per GPa, though a soft crystal's error per GPa can be many times that."}, "notes": ["Its molecules, chains or layers are only weakly bound to one another, so the modulus, and any slope per GPa, is rough.", "The remaining notes are on the crystal's structure and ground state.", "In a crystal of molecules, the gap in r²SCAN+rVV10 was typically 35 to 45% narrower than by G₀W₀ in our tests."], "caution": "Some of these results are doubtful; see the notes after them.", "structure": {"cell": {"a": 6.851, "b": 7.743, "c": 9.128, "alpha": 103.86, "beta": 106.55, "gamma": 99.33}, "sites": [["C", "1a", 0, 0, 0], ["C", "1a", 0.0021, 0.4181, 0.6005], ["C", "1a", 0.0608, 0.1619, 0.967], ["C", "1a", 0.1889, 0.5027, 0.8903], ["C", "1a", 0.3911, 0.5339, 0.7131], ["C", "1a", 0.4117, 0.2079, 0.6098], ["C", "1a", 0.4197, 0.3818, 0.5895], ["C", "1a", 0.4424, 0.0681, 0.498], ["C", "1a", 0.4559, 0.4124, 0.4542], ["C", "1a", 0.4818, 0.1005, 0.3642], ["C", "1a", 0.4878, 0.2726, 0.3424], ["C", "1a", 0.6756, 0.0763, 0.012], ["C", "1a", 0.7377, 0.2403, 0.9826], ["C", "1a", 0.8062, 0.956, 0.0205], ["C", "1a", 0.9002, 0.8706, 0.5487], ["C", "1a", 0.9158, 0.8588, 0.398], ["C", "1a", 0.9283, 0.728, 0.6139], ["C", "1a", 0.9301, 0.2833, 0.9581], ["C", "1a", 0.9602, 0.7043, 0.3131], ["C", "1a", 0.9715, 0.5721, 0.5286], ["C", "1a", 0.9881, 0.5613, 0.3784], ["C", "1a", 0.9828, 0.4534, 0.9165], ["H", "1a", 0.0234, 0.4411, 0.3121], ["H", "1a", 0.0202, 0.3024, 0.5143], ["H", "1a", 0.1014, 0.9062, 0.0086], ["H", "1a", 0.2109, 0.1962, 0.9499], ["H", "1a", 0.3787, 0.1812, 0.7128], ["H", "1a", 0.389, 0.6566, 0.6737], ["H", "1a", 0.4337, 0.933, 0.5139], ["H", "1a", 0.4596, 0.546, 0.4355], ["H", "1a", 0.5045, -0.0095, 0.2767], ["H", "1a", 0.5171, 0.3003, 0.2386], ["H", "1a", 0.5189, 0.5699, 0.8271], ["H", "1a", 0.525, 0.0399, 0.0282], ["H", "1a", 0.6409, 0.3382, 0.9786], ["H", "1a", 0.7555, 0.8272, 0.0419], ["H", "1a", 0.8651, 0.9907, 0.6154], ["H", "1a", 0.8682, 0.3704, 0.6351], ["H", "1a", 0.8953, 0.9703, 0.3471], ["H", "1a", 0.9138, 0.7353, 0.7303], ["H", "1a", 0.9749, 0.695, 0.1966], ["O", "1a", 0.8675, 0.5588, 0.9056], ["N", "1a", 0.1942, 0.4799, 0.7436], ["Se", "1a", 0.404, 0.6048, 0.0805]], "relaxed_in": "r²SCAN+rVV10", "starting_structure": "a measured one from the Crystallography Open Database"}, "values": {"gap_slope_with_pressure_meV_per_GPa": -87.8, "gap_slope_with_log_volume_eV": 0.96, "least_direct_gap_slope_with_log_volume_eV": 0.54, "hydrostatic_bulk_modulus_GPa": 10.9}, "ground_state": {"method": "r²SCAN+rVV10", "program": "dft", "energy_above_hull_meV_per_atom": 190, "band_gap_eV": 2.28, "magnetic_order": "none"}, "notes_on_the_results": {"notes": ["With 2% less and more volume (steps of 0.02 in ln V), and the shape and atoms relaxed, the pressure changes by +0.24 and −0.20 GPa, which is a bulk modulus of 10.9 GPa. Each 1% of volume changes a by 0.22%, b by 0.32% and c by 0.32%, and the angles too.", "The r²SCAN+rVV10 gap changes by −20 meV when squeezed and by +18 meV when stretched, so dE/d ln V is 0.96 eV and dE/dP is −87.8 meV per GPa.", "The least direct gap changes by −11 meV when squeezed and by +11 meV when stretched, so its dE/d ln V is 0.54 eV and its dE/dP is −49.3 meV per GPa.", "A slope of under 1 eV in the volume is within the method's error, so even its sign is unsure."]}, "run_times": {"this_property": ["r²SCAN+rVV10 relaxation in a fixed cell, 11 runs (44 atoms, 112 k-points): from 26 s (1 step) to 4.0 min (10 steps) on 16 vCPUs, summing to 20 min.", "r²SCAN+rVV10 single point with band energies, 3 runs (44 atoms, 36 k-points, bands at 82 k-points): 23 to 24 s each on 16 vCPUs (AMD EPYC), summing to 71 s.", "Together these used 5.7 vCPU-hours."]}}